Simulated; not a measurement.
{"formula": "Ag2BeSnSe4", "space_group": "I-4", "property": "point defect", "of": {"defect": "Be on Sn's site"}, "method": {"name": "r²SCAN+rVV10 supercell at one k-point, searched from several starting structures in PBEsol, corrected for its size, and set against HSE06's band edges", "program": "VASP 6.6.1, with our DFT code for the band edges and the permittivity, and pydefect 0.10.1 for the correction", "known_error": "This sort of defect wasn't checked systematically, but donors' levels deeper than 0.1 eV were 0.4 eV from measured ones on average, and anion vacancies' 0.6 eV; formation energies were 0.5 eV off for Schottky and Frenkel pairs, nearly all in halides, and a like calculation of neutral oxygen vacancies was 0.8 eV off."}, "notes": ["Charges from +2 to −2 were calculated, in a supercell of 48 atoms whose images lie 10.9 Å apart. There, at one mean-value k-point, away from Γ, VASP relaxed 13 defect structures with PBEsol, and then, with r²SCAN+rVV10, the best at each charge that the defect held. A relaxation stops, often at its first step in the second functional, once it is predicted to gain under 4 meV more in the first or 8 meV in the second, and that gain is counted. One that runs out of steps may have up to 50 meV left. The size correction (after Kumagai and Oba) uses a static permittivity of 10.9 to 11.1 by axis.", "Each charge's spin was chosen in PBEsol, at a k-point that splits degenerate levels, so a higher one may be the true one. Only the nearest neighbours are listed, so longer bonds may be left out.", "The remaining notes are on the crystal's structure and ground state.", "r²SCAN+rVV10 puts Cu's and Ag's filled d levels too high, so such a compound's gap is typically 0.6 to 1.1 eV too narrow, and can close."], "caution": "Some of these results are doubtful; see the notes after them.", "values": {"host_band_gap_eV": 1.43, "stable_charges": [0, -1, -2], "further_charges_may_be_stable": true, "transition_levels": [{"charges": "0/-1", "above_valence_band_eV": null, "below_conduction_band_eV": null}, {"charges": "-1/-2", "above_valence_band_eV": null, "below_conduction_band_eV": null}], "formation_energy_with_fermi_level_at_valence_band_top_eV": {"0": null, "-1": null, "-2": 2.66}, "formation_energy_with_fermi_level_in_mid_gap_eV": 1.22, "growth_for_these_energies": {"favours_the_defect": "most", "chemical_potentials_from_elements_at_0_K_eV": {"Be": -1.84, "Sn": -1.24}, "in_equilibrium_with": ["the phases into which the crystal would decompose, in its place", "solid BeSe from the Materials Project", "solid Ag₈SnSe₆ from the Materials Project", "solid AgSe₂ (structure by analogy)"]}, "opposite_growth": {"chemical_potentials_from_elements_at_0_K_eV": {"Be": -1.7, "Sn": -0.95}, "in_equilibrium_with": ["the phases into which the crystal would decompose, in its place", "solid AgSnSe₂ from the Materials Project"], "adds_to_formation_energy_eV": 0.14}, "unpaired_electrons": {"0": 2, "-1": 1, "-2": 0}}, "structure": {"cell": {"a": 5.965, "c": 10.844}, "sites": [["Ag", "2a", 0, 0, 0], ["Ag", "2c", 0, 0.5, 0.25], ["Be", "2b", 0, 0, 0.5], ["Sn", "2d", 0, 0.5, 0.75], ["Se", "8g", 0.2159, 0.227, 0.6127]], "relaxed_in": "r²SCAN+rVV10", "starting_structure": "a calculated one from the Alexandria database"}, "ground_state": {"method": "r²SCAN+rVV10", "program": "our DFT code", "energy_above_hull_meV_per_atom": 15, "magnetic_order": "none"}, "notes_on_the_results": {"notes": ["Aligned by the mean electrostatic potential, HSE06's valence-band top lies 0.36 eV below r²SCAN+rVV10's, and its conduction-band bottom 0.22 eV above r²SCAN+rVV10's, whose gap is 0.85 eV with the supercell's settings. These values leave out spin–orbit coupling, which narrows the ground state's gap by 0.04 eV. Unless it is said below, a deep level stays put while those edges move, so its depth changes by that edge's shift.", "At a charge of 0 and −1 the hole has a wide orbital made of the band's own states, so that hole's energy is counted from the valence-band top, and moves with it from r²SCAN to HSE06. It isn't clear whether one of its orbitals shifts with a band edge from r²SCAN to HSE06, which leaves its donor level, its acceptor level and its level (−1/−2) unsettled.", "At a charge of −2, it has 4 Se at 2.26 Å, where Sn had 4 Se at 2.56 Å. At a charge of −1, with one unpaired electron, it has 4 Se at 2.26 Å, where Sn had 4 Se at 2.56 Å. At a charge of 0, with two unpaired electrons, it has 4 Se at 2.26 Å, where Sn had 4 Se at 2.56 Å.", "These energies put the crystal 15 meV per atom above its competing phases of other formulas, which is within the functional's error, so it is taken as level with them, which narrows the chemical potentials' range or fixes them.", "At a charge of −1 the defect can capture an electron from the conduction-band bottom, which frees 1.02 eV. Its luminescence isn't settled, since its level (−1/−2) turns on whether one of its orbitals moves with a band edge, which is in doubt, so these numbers are only for information. The atoms then move, by 1.0 amu^½ Å in mass-weighted distance, and give 0.06 eV to phonons, so the emission peaks at 0.96 eV. Of that relaxation, 0.05 eV is the correction for the cell's size, mostly for the ions' polarisation beyond it. The motion and its forces are only those within the cell. They relax too little within the cell for the phonons' energy to be told from noise, but by a classical estimate the band is 0.13 eV wide at half its height at 300 K. As it came, that energy is 39 meV, for a Huang–Rhys factor of 1.6, which is only for information. The two states' parabolas cross 3.7 eV up, which is the classical barrier to capture without light. Any error in HSE06's gap passes into these energies.", "These further numbers aren't settled. At a charge of −1 the search for a trapped hole found one that is bound by 0.42 eV, but only 22% of it lies on its leading atom. The distortion that traps the hole costs 0.47 eV, so that its light would peak at 0.54 eV.", "These numbers aren't settled, and are only for information. With the Fermi level at the valence-band top, the formation energy came out at 2.13 eV at a charge of 0 and 2.24 eV at −1. Counted from the valence-band top, the runs put the level (0/−1) at 0.11 eV and the level (−1/−2) at 0.41 eV.", "With the Fermi level less than 0.11 eV below the conduction-band bottom its energy is below zero, so it would form until it had pushed the Fermi level back."]}, "run_times": {"this_property": ["Our DFT code, r²SCAN single point, 2 runs (8 atoms): 10 s (4×4×4 k-mesh) and 19 s (200 k-points) on 4 vCPUs (AMD EPYC).", "Our DFT code, r²SCAN single point with band energies, 3 runs (8 atoms): from 12 s (5×5×5 k-mesh, bands at 4 k-points) to 32 s (128 k-points, bands at 97 k-points) on 4 vCPUs (AMD EPYC), summing to 59 s.", "Our DFT code, HSE06 single point with band energies (8 atoms, 75 k-points, bands at 2 k-points): 68 s on 16 vCPUs (AMD EPYC).", "Our DFT code, r²SCAN DFPT Γ-point phonons, permittivity and Born charges with their ground state (8 atoms, 128 k-points, 9×9×9 k-mesh for the density and further k-points of its own for the field's response): 1.9 min on 16 vCPUs (AMD EPYC).", "pydefect, finite-size charge corrections, 16 runs: 2 to 3 s each on 4 vCPUs (AMD EPYC), summing to 34 s.", "Its runs, timed or not, include those on the perfect crystal, and any on an element, but not those behind its hull of competing phases."]}}